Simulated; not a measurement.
{"formula": "CsSbO2", "space_group": "C2/c", "property": "surface energy and band edges", "of": {"face": "(0 1 0)", "termination": "Cs, with Sb at 0.68 Å beneath it as cut"}, "method": {"name": "r²SCAN on a slab, with HSE06 for the band edges that are marked so", "program": "dft", "known_error": "In our tests on ten faces, ionisation energies were on average 0.4 eV off in HSE06 and 0.8 in r²SCAN, and up to 1.1 and 1.7 too low (MgO), and seven faces' affinities 0.3 and 0.4 eV off on average, and up to 0.9 and 1.2; the surface energy is untested."}, "notes": ["The band edges are the crystal's own, and leave out the face's states in the gap.", "The cut breaks 10.4 Cs–O (3.46 Å) bonds per nm², for the two new faces together.", "The slab is bare and stoichiometric. A learned potential (PET-OMat) chose its cut and starting positions, from which r²SCAN relaxed it, with its middle held. A reconstruction may have been missed.", "The values leave out spin–orbit coupling.", "The remaining notes are on the crystal's structure and ground state.", "The gap in r²SCAN is typically 20 to 30% too narrow, by our tests."], "caution": "Some of these results are doubtful; see the notes after them.", "values": {"surface_energy_J_per_m2": 0.13, "ionisation_energy_eV": 3.64, "electron_affinity_eV": 0.88, "ionisation_energy_hse06_eV": 4.05, "electron_affinity_hse06_eV": 0.64, "gap_at_face_eV": 2.62, "filled_surface_states_above_valence_top_eV": 0.14, "tensile_surface_stress_averaged_over_directions_N_per_m": 0.5, "outer_atoms_move_out_from_slab_middle_A": {"Cs": -0.07}}, "structure": {"cell": {"a": 8.119, "b": 10.004, "c": 5.583, "beta": 121.77}, "sites": [["Cs", "4e", 0, 0.1478, 0.25], ["Sb", "4e", 0, 0.5797, 0.25], ["O", "8f", 0.1706, 0.4577, 0.2012]], "relaxed_in": "r²SCAN", "starting_structure": "a measured one from the Crystallography Open Database", "slab": {"atoms": 32, "thickness_A": 20.0, "surface_cell": {"a": 5.58, "b": 7.03, "gamma": 100.7}}}, "ground_state": {"method": "r²SCAN", "program": "dft", "energy_above_hull_meV_per_atom": 0, "magnetic_order": "none"}, "notes_on_the_results": {"notes": ["The face is weakly bound and r²SCAN lacks long-range dispersion forces, so its surface energy may be too low."]}, "run_times": {"this_property": ["The learned potential PET-OMat, first guess at the structure, which DFT may not use (8 atoms): 9 s on 4 vCPUs (Intel Xeon).", "The learned potential PET-OMat, screening and relaxations of candidate slabs, 3 runs (at most 128 atoms): from 54 s (1 face) to 2.6 min (12 faces) on 16 vCPUs (AMD EPYC), summing to 4.5 min.", "r²SCAN relaxation in a fixed cell, 6 runs (9 k-points, cell with vacuum): from 10 s (32 atoms, 5 steps) to 33 s (40 atoms, 4 steps) on 16 vCPUs, summing to 1.8 min.", "r²SCAN single point, 7 runs: from 7 s (8 atoms, 60 k-points) to 30 s (24 atoms, 12 k-points, cell with vacuum) on 4 vCPUs (Intel Xeon), summing to 2.1 min.", "r²SCAN single point, 5 runs (cell with vacuum): from 8 s (24 atoms, 16 k-points) to 27 s (40 atoms, 12 k-points) on 16 vCPUs, summing to 77 s.", "r²SCAN single point with band energies, 3 runs (cell with vacuum): from 20 s (32 atoms, 16 k-points, bands at 29 k-points) to 55 s (32 atoms, 12 k-points, bands at 29 k-points) on 16 vCPUs, summing to 2.0 min.", "r²SCAN single point with band energies, 2 runs (8 atoms, bands at 1 k-point): 6 s (36 k-points) and 8 s (60 k-points) on 4 vCPUs (Intel Xeon).", "HSE06 single point with band energies (8 atoms, 60 k-points, bands at 3 k-points): 12 s on 16 vCPUs (Intel Xeon).", "HSE06 single point, 3 runs (24 atoms, cell with vacuum): from 13 s (4 k-points) to 49 s (6 k-points) on 16 vCPUs, summing to 99 s.", "Together these used 3.2 vCPU-hours.", "These runs were for 3 cuts of its faces together."]}}